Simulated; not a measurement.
{"formula": "Ca10VO4(PO4)5F2", "space_group": "Pm", "property": "band gap", "method": {"name": "HSE06, without phonons or spin–orbit coupling, but for the values that name the coupling", "program": "dft"}, "notes": ["HSE06's band edges were sought on its k-mesh, at points where the ground state's bands lie at or near their edges, and where its own levels pointed to a narrower gap. So a place that symmetry doesn't fix is usually taken from those bands, and is only rough.", "Coordinates of k are in the reciprocal axes of the conventional cell."], "structure": {"cell": {"a": 9.405, "b": 6.882, "c": 9.417, "beta": 119.63}, "sites": [["Ca", "1a", 0, 0, 0], ["Ca", "1a", 0.2407, 0, 0.5007], ["Ca", "1a", 0.4841, 0, 0.2568], ["Ca", "1b", 0.242, 0.5, 0.0059], ["Ca", "1b", 0.485, 0.5, 0.4987], ["Ca", "1b", 1.002, 0.5, 0.2528], ["Ca", "2c", 0.5713, 0.2522, 0.9161], ["Ca", "2c", 0.9087, 0.2496, 0.5907], ["V", "1a", 0.8439, 0, 0.2226], ["P", "1a", 0.2688, 0, 0.8864], ["P", "1a", 0.6107, 0, 0.6529], ["P", "1b", 0.2123, 0.5, 0.6206], ["P", "1b", 0.6411, 0.5, 0.2822], ["P", "1b", 0.8684, 0.5, 0.8489], ["O", "1a", 0.0824, 0, 0.7736], ["O", "1a", 0.3596, 0, 0.7871], ["O", "1a", 0.6346, 0, 0.1188], ["O", "1a", 0.7068, 0, 0.8419], ["O", "1a", 0.7267, 0, 0.582], ["O", "1a", 0.929, 0, 0.4301], ["O", "1b", 0.1179, 0.5, 0.7163], ["O", "1b", 0.3977, 0.5, 0.7386], ["O", "1b", 0.5701, 0.5, 0.0957], ["O", "1b", 0.7507, 0.5, 0.9174], ["O", "1b", 0.7723, 0.5, 0.6597], ["O", "1b", 0.8306, 0.5, 0.3735], ["O", "2c", 0.1599, 0.3204, 0.5087], ["O", "2c", 0.3223, 0.1804, 0.9976], ["O", "2c", 0.4986, 0.1801, 0.5962], ["O", "2c", 0.5842, 0.3194, 0.3376], ["O", "2c", 0.9058, 0.1939, 0.1572], ["O", "2c", 0.9807, 0.3203, 0.9037], ["F", "1a", 0.2384, 0, 0.2539], ["F", "1b", 0.2446, 0.5, 0.2509]], "relaxed_in": "r²SCAN", "starting_structure": "a calculated one from the Materials Project"}, "values": {"band_gap_eV": 5.63, "gap_type": "indirect, but nearly direct", "valence_top_at": "near k = (0.25, 0, 0.08)", "conduction_bottom_at": "near k = (0, 0.33, 0)", "least_direct_gap_eV": 5.65, "least_direct_gap_at": "near k = (0.3, 0, −0.37)", "band_gap_with_spin_orbit_eV": 5.63}, "ground_state": {"method": "r²SCAN", "program": "dft", "energy_above_hull_meV_per_atom": 2, "band_gap_eV": 4.29, "magnetic_order": "none"}, "notes_on_the_results": {"notes": ["Spin–orbit coupling doesn't change the gap in r²SCAN on this structure, and so is taken not to change HSE06's."], "on_the_method": {"known_error": "In our tests on 35 oxides of early transition metals to which it gave over 4 eV, HSE06's gap was always wider than the measured one, mostly an edge of absorption, by 1.0 eV on average."}}, "run_times": {"this_property": ["HSE06 single point with band energies (42 atoms, 12 k-points, bands at 8 k-points): 58 s on 16 vCPUs (AMD EPYC).", "r²SCAN+SOC single point with band energies (42 atoms, 24 k-points, with a search for the band edges over many further k-points): 4.0 min on 16 vCPUs (AMD EPYC).", "Together these used 80 vCPU-minutes.", "Of these, the runs added for a study of the band edges with spin–orbit coupling (methods run: r²SCAN+SOC) used 65 vCPU-minutes.", "A calculation may also rest on runs that weren't added for it."]}}